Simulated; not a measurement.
{"formula": "C6H6MnO6S", "space_group": "Pnma", "property": "magnetic ground state among collinear orders", "method": {"name": "r²SCAN+rVV10", "program": "dft", "known_error": "On insulators without a U in our tests, it told rightly whether a magnet has a net moment or is an antiferromagnet in 124 of 135, missed measured ordered moments by 0.4 μB on average, and gave an order to 9 of 22 that really have none. Its competing phases and elements may have used any of our builds. Put on one zero, their energies agreed within 0.13 meV per atom in nine of ten, but about one magnetic run in fifty ended in another state."}, "notes": ["The moments are spins alone, and a site's is that within a sphere whose radius is about 0.4 of its atom's shortest bond.", "Without a U, the gap in r²SCAN+rVV10 of a compound with moments on an open d shell can be several times too narrow."], "caution": "Some of these results are doubtful; see the notes after them.", "structure": {"cell": {"a": 7.032, "b": 17.912, "c": 6.869}, "sites": [["Mn", "4a", 0, 0, 0], ["H", "8d", 0.0907, 0.0644, 0.3641], ["H", "8d", 0.1085, 0.5282, 0.6486], ["H", "8d", 0.2119, 0.6763, 0.8414], ["C", "8d", 0.2125, 0.1034, 0.7088], ["C", "8d", 0.2364, 0.7109, 0.9682], ["C", "8d", 0.2315, 0.1817, 0.6521], ["O", "8d", 0.0179, 0.5584, 0.7236], ["O", "8d", 0.1694, 0.0881, 0.8818], ["O", "8d", 0.2625, 0.5536, 0.0762], ["S", "4c", 0.2033, 0.25, 0.8243]], "relaxed_in": "r²SCAN+rVV10", "starting_structure": "a measured one from the Crystallography Open Database"}, "values": {"magnetic_order": "antiferromagnetic", "kind_of_order_is_decided_in_this_method": true, "net_moment_μB_per_formula_unit": 0.0, "site_moments_μB": {"Mn": [4.19, -4.19]}, "list_of_orders": [{"order": "the ground state's order (spins opposed in all of the Mn–Mn pairs at 4.91 Å, none at 7.03 Å and all at 8.96 Å)", "energy_meV_per_magnetic_atom": -8.4}, {"order": "spins opposed in all of the Mn–Mn pairs at 4.91 Å, none at 7.03 Å and half at 8.96 Å", "energy_meV_per_magnetic_atom": -8.2}, {"order": "spins opposed in all of the Mn–Mn pairs at 4.91 Å, none at 7.03 Å and none at 8.96 Å", "energy_meV_per_magnetic_atom": -8.0}, {"order": "spins opposed in half of the Mn–Mn pairs at 4.91 Å, all at 7.03 Å and all at 8.96 Å", "energy_meV_per_magnetic_atom": -5.4}, {"order": "parallel spins", "energy_meV_per_magnetic_atom": 0}]}, "ground_state": {"method": "r²SCAN+rVV10", "program": "dft", "energy_above_hull_meV_per_atom": 133}, "notes_on_the_results": {"notes": ["By their coarse meshes of k-points, the list's energies can be several meV off.", "Spins are opposed in all of the Mn–Mn pairs at 4.91 Å and in none at 6.87 Å. The spins form alternating (110) layers, 3.3 Å apart.", "This is the lowest state found from 16 collinear starts. The list's distances and energies, per Mn, are from rougher runs with fewer k-points, on the structure relaxed from parallel spins. With the full k-points, and relaxed only where that promised a gain, this state lies 8.4 meV per Mn below parallel spins. Relaxing this order promised next to no gain, so its structure is the one to which the parallel start relaxed. The list leaves out further states, from −5.4 up."]}}